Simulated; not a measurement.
{"formula": "Sr2MnO4", "space_group": "I4/mmm", "property": "altermagnetism and spin splitting", "method": {"name": "r²SCAN+U (U = 1.7 eV on Mn)", "program": "dft", "known_error": "Its classing of a given order agreed with a second analysis for all 137 antiferromagnets in our tests, so it is as sure as the calculated order and structure."}, "notes": ["In the calculated order, spins are opposed in all of the Mn–Mn pairs at 3.79 Å and in none at 5.36 Å. The real crystal's pattern can be another.", "The remaining notes are on the crystal's structure and ground state.", "In our tests on oxides, the gap in r²SCAN with a U missed measured ones by 0.5 eV on average, and was about as often too wide as too narrow.", "r²SCAN+U can choose the wrong magnetic order, or give one to a crystal that really has none."], "structure": {"cell": {"a": 3.789, "c": 12.494}, "sites": [["Sr", "4e", 0, 0, 0.3557], ["Mn", "2a", 0, 0, 0], ["O", "4c", 0, 0.5, 0], ["O", "4e", 0, 0, 0.1554]], "relaxed_in": "r²SCAN+U (U = 1.7 eV on Mn)", "starting_structure": "a measured one from the Crystallography Open Database"}, "values": {"is_altermagnet": false, "largest_spin_moment_within_a_sphere_μB": 2.55}, "measured": ["Measured: ordered moment 2.42 μB (K2NiF4 type, for Mn, along c, neutron diffraction)."], "ground_state": {"method": "r²SCAN+U", "program": "dft", "energy_above_hull_meV_per_atom": 0, "magnetic_order": "antiferromagnetic"}, "notes_on_the_results": {"notes": ["It isn't an altermagnet, since a translation takes one spin's atoms to the other's, which makes the two spins' bands the same at every k-point. None of the orders that were searched is one."]}}